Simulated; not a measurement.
{"material": "amorphous Zr₀.₈Ho₀.₂O₁.₉ on 4H-SiC", "family": "amorphous insulators on GaN and silicon carbide", "design": {"channel": "4H-SiC", "host": "Zr", "guest": "Ho", "share": 0.2, "nitrogen": 0}, "what": "one periodic stack of amorphous Zr₀.₈Ho₀.₂O₁.₉ and 4H-SiC(0001), with two interfaces", "formula": "Ho6Zr24C120H24O69Si120", "method": "Quenched from the melt with the learned potential PET-MAD, and partly relaxed in r²SCAN (our DFT code) with the channel's inner planes held. The barriers use this stack's line-up, HSE06 edges for the channel, and dielectric-dependent PBE0 edges for the vibrating glass. The channel is two mirrored halves, whose backs are capped with hydrogen and face each other across a gap.", "check_against_measurements": {"summary": "Barriers for holes were compared with 18 photoemission values from three groups, mostly of simple oxides on GaN. A change of insulator within one group's values was 0.63 eV off, against 1.03 eV for predicting no change, but among the metal oxides alone it was hardly better than predicting no change. Barriers for electrons failed the same check (1.6 eV off, no better than no change), and oxynitrides, the interface's own dipole and the other properties are unchecked.", "properties": {"barrier for holes": {"bar": "missed, with an error in a change of 0.63 eV, where 0.5 was allowed and predicting no change gives 1.03", "least_change_taken_as_resolved": "0.65 eV"}}, "failed": {"barrier for electrons": "an error in a change of 1.63 eV, against a bar of 0.50 and 1.60 for predicting no change"}}, "known_limit": "Against 12 measured cases on GaN and SiC, ten of this method's conduction edges were within about 0.8 eV, as often high as low. MgO's was about 3 eV too low, and that of an oxide of Al and Ti 1.5 eV too high. So a change in the barrier for electrons between insulators was no better than predicting none. Where our DFT code holds a lanthanide's 4f shell in the core, it uses pslibrary's PAW files with an added f projector. That projector was set by agreement with VASP, so a repeat in VASP isn't wholly independent.", "caveats": ["The learned potential treated Ho as Y. DFT has Ho with its 4f shell in the core, so the edges leave out any 4f levels.", "By our own rule, a cell is partly crystallised if its cations' strongest Bragg peak is over half a perfect crystal's. Glassy ones have 0.15 to 0.4 of it, and some lie between.", "The hybrid's gaps of these glasses can miss those of real films by about 2 eV either way. Silica's is 9.9 eV against a measured 8.9 (Afanas'ev and Stesmans, 2000), and MgO's barriers on GaN are 2.3 eV for holes and 0.1 for electrons, against a measured 1.2 and 2.8 (Supardan and colleagues, 2019)."], "quench_ps": 14.1, "partly_crystallised": false, "strongest_bragg_peak_of_the_cations": 0.392, "barriers_ev": {"electrons": 0.597, "holes": 1.941}, "r2scan_gap_at_one_k_point_ev": 1.627, "largest_force_left_ev_angstrom": 0.049, "structure_from_learned_potential": {"lattice_angstrom": [[9.228, 5.328, 0.0], [-9.228, 5.328, 0.0], [0.0, 0.0, 44.061]], "sites_fractional": [["Si", 0.001, 0.501, 0.6215], ["Si", 0.1613, 0.8356, 0.6241], ["Si", 0.9946, 0.9993, 0.6216], ["Si", 0.165, 0.3378, 0.6241], ["Si", 0.3338, 0.6708, 0.6219], ["Si", 0.3317, 0.1681, 0.6141], ["Si", 0.4996, 0.5051, 0.6226], ["Si", 0.664, 0.8353, 0.6214], ["Si", 0.5031, 0.0077, 0.6235], ["Si", 0.6713, 0.337, 0.6215], ["Si", 0.8347, 0.6692, 0.6218], ["Si", 0.8316, 0.1671, 0.6226], ["C", 0.1663, 0.6714, 0.6085], ["C", 0.332, 0.0003, 0.6087], ["C", 0.1647, 0.1693, 0.6087], ["C", 0.3317, 0.5009, 0.6079], ["C", 0.4993, 0.8394, 0.6077], ["C", 0.501, 0.3361, 0.6086], ["C", 0.6669, 0.6685, 0.6078], ["C", 0.8313, 0.0016, 0.6073], ["C", 0.6674, 0.1701, 0.6075], ["C", 0.834, 0.5026, 0.6071], ["C", 0.9991, 0.8359, 0.6072], ["C", 0.9992, 0.3332, 0.6079], ["Si", 0.1664, 0.6676, 0.5654], ["Si", 0.3329, 0.9988, 0.5646], ["Si", 0.1656, 0.1673, 0.5645], ["Si", 0.3326, 0.5004, 0.5653], ["Si", 0.5001, 0.8347, 0.5651], ["Si", 0.5008, 0.3345, 0.5643], ["Si", 0.6667, 0.6674, 0.565], ["Si", 0.8325, 0.9999, 0.5648], ["Si", 0.6674, 0.167, 0.5649], ["Si", 0.8338, 0.5004, 0.5647], ["Si", 0.9994, 0.8331, 0.5649], ["Si", 0.9999, 0.3334, 0.5652], ["C", 0.1667, 0.5, 0.5506], ["C", 0.3333, 0.8333, 0.5506], ["C", 0.1667, 1.0, 0.5506], ["C", 0.3333, 0.3333, 0.5506], ["C", 0.5, 0.6667, 0.5506], ["C", 0.5, 0.1667, 0.5506], ["C", 0.6667, 0.5, 0.5506], ["C", 0.8333, 0.8333, 0.5506], ["C", 0.6667, 1.0, 0.5506], ["C", 0.8333, 0.3333, 0.5506], ["C", 0.0, 0.6667, 0.5506], ["C", 0.0, 0.1667, 0.5506], ["Si", 0.1667, 0.5, 0.5077], ["Si", 0.3333, 0.8333, 0.5077], ["Si", 0.1667, 1.0, 0.5077], ["Si", 0.3333, 0.3333, 0.5077], ["Si", 0.5, 0.6667, 0.5077], ["Si", 0.5, 0.1667, 0.5077], ["Si", 0.6667, 0.5, 0.5077], ["Si", 0.8333, 0.8333, 0.5077], ["Si", 0.6667, 1.0, 0.5077], ["Si", 0.8333, 0.3333, 0.5077], ["Si", 0.0, 0.6667, 0.5077], ["Si", 0.0, 0.1667, 0.5077], ["C", 0.1667, 0.6667, 0.4934], ["C", 0.3333, 0.0, 0.4934], ["C", 0.1667, 0.1667, 0.4934], ["C", 0.3333, 0.5, 0.4934], ["C", 0.5, 0.8333, 0.4934], ["C", 0.5, 0.3333, 0.4934], ["C", 0.6667, 0.6667, 0.4934], ["C", 0.8333, 0.0, 0.4934], ["C", 0.6667, 0.1667, 0.4934], ["C", 0.8333, 0.5, 0.4934], ["C", 0.0, 0.8333, 0.4934], ["C", 0.0, 0.3333, 0.4934], ["Si", 0.1667, 0.6667, 0.4505], ["Si", 0.3333, 0.0, 0.4505], ["Si", 0.1667, 0.1667, 0.4505], ["Si", 0.3333, 0.5, 0.4505], ["Si", 0.5, 0.8333, 0.4505], ["Si", 0.5, 0.3333, 0.4505], ["Si", 0.6667, 0.6667, 0.4505], ["Si", 0.8333, 0.0, 0.4505], ["Si", 0.6667, 0.1667, 0.4505], ["Si", 0.8333, 0.5, 0.4505], ["Si", 0.0, 0.8333, 0.4505], ["Si", 0.0, 0.3333, 0.4505], ["C", 1.0, 0.5, 0.4364], ["C", 0.1667, 0.8333, 0.4364], ["C", 0.0, 0.0, 0.4364], ["C", 0.1667, 0.3333, 0.4364], ["C", 0.3333, 0.6667, 0.4364], ["C", 0.3333, 0.1667, 0.4364], ["C", 0.5, 0.5, 0.4364], ["C", 0.6667, 0.8333, 0.4364], ["C", 0.5, 1.0, 0.4364], ["C", 0.6667, 0.3333, 0.4364], ["C", 0.8333, 0.6667, 0.4364], ["C", 0.8333, 0.1667, 0.4364], ["Si", 1.0, 0.5, 0.3934], ["Si", 0.1667, 0.8333, 0.3934], ["Si", 0.0, 0.0, 0.3934], ["Si", 0.1667, 0.3333, 0.3934], ["Si", 0.3333, 0.6667, 0.3934], ["Si", 0.3333, 0.1667, 0.3934], ["Si", 0.5, 0.5, 0.3934], ["Si", 0.6667, 0.8333, 0.3934], ["Si", 0.5, 1.0, 0.3934], ["Si", 0.6667, 0.3333, 0.3934], ["Si", 0.8333, 0.6667, 0.3934], ["Si", 0.8333, 0.1667, 0.3934], ["C", 0.1667, 0.6667, 0.3791], ["C", 0.3333, 0.0, 0.3791], ["C", 0.1667, 0.1667, 0.3791], ["C", 0.3333, 0.5, 0.3791], ["C", 0.5, 0.8333, 0.3791], ["C", 0.5, 0.3333, 0.3791], ["C", 0.6667, 0.6667, 0.3791], ["C", 0.8333, 0.0, 0.3791], ["C", 0.6667, 0.1667, 0.3791], ["C", 0.8333, 0.5, 0.3791], ["C", 0.0, 0.8333, 0.3791], ["C", 0.0, 0.3333, 0.3791], ["H", 0.1667, 0.6667, 0.3548], ["H", 0.3333, 0.0, 0.3548], ["H", 0.1667, 0.1667, 0.3548], ["H", 0.3333, 0.5, 0.3548], ["H", 0.5, 0.8333, 0.3548], ["H", 0.5, 0.3333, 0.3548], ["H", 0.6667, 0.6667, 0.3548], ["H", 0.8333, 0.0, 0.3548], ["H", 0.6667, 0.1667, 0.3548], ["H", 0.8333, 0.5, 0.3548], ["H", 0.0, 0.8333, 0.3548], ["H", 0.0, 0.3333, 0.3548], ["Si", 0.0049, 0.5074, 0.0003], ["Si", 0.1653, 0.8374, 0.9995], ["Si", 0.9965, 0.0006, 0.9977], ["Si", 0.1668, 0.3357, 0.9983], ["Si", 0.3327, 0.6687, 0.9994], ["Si", 0.3374, 0.1652, 0.9988], ["Si", 0.5008, 0.4993, 0.9984], ["Si", 0.6668, 0.837, 0.0026], ["Si", 0.4955, 0.9948, 0.002], ["Si", 0.6687, 0.3341, 0.9991], ["Si", 0.8315, 0.6669, 0.9967], ["Si", 0.8366, 0.1726, 0.0014], ["C", 0.1689, 0.6715, 0.0143], ["C", 0.3322, 0.0007, 0.015], ["C", 0.1678, 0.1676, 0.0117], ["C", 0.334, 0.5006, 0.0128], ["C", 0.498, 0.8311, 0.0155], ["C", 0.5019, 0.3345, 0.0133], ["C", 0.666, 0.6666, 0.0132], ["C", 0.8348, 0.0043, 0.0148], ["C", 0.6658, 0.1667, 0.014], ["C", 0.8342, 0.5018, 0.013], ["C", 0.9962, 0.8341, 0.0127], ["C", 0.0036, 0.3386, 0.0143], ["Si", 0.1671, 0.6677, 0.0571], ["Si", 0.3327, 0.0002, 0.0574], ["Si", 0.1669, 0.1666, 0.056], ["Si", 0.3334, 0.4999, 0.0565], ["Si", 0.499, 0.8324, 0.0578], ["Si", 0.5004, 0.3337, 0.0567], ["Si", 0.6667, 0.6661, 0.0566], ["Si", 0.8342, 0.0009, 0.0574], ["Si", 0.6665, 0.1669, 0.0572], ["Si", 0.8334, 0.5007, 0.0565], ["Si", 0.9988, 0.8333, 0.0562], ["Si", 0.0012, 0.3345, 0.0572], ["C", 0.1667, 0.5, 0.0713], ["C", 0.3333, 0.8333, 0.0713], ["C", 0.1667, 1.0, 0.0713], ["C", 0.3333, 0.3333, 0.0713], ["C", 0.5, 0.6667, 0.0713], ["C", 0.5, 0.1667, 0.0713], ["C", 0.6667, 0.5, 0.0713], ["C", 0.8333, 0.8333, 0.0713], ["C", 0.6667, 1.0, 0.0713], ["C", 0.8333, 0.3333, 0.0713], ["C", 0.0, 0.6667, 0.0713], ["C", 0.0, 0.1667, 0.0713], ["Si", 0.1667, 0.5, 0.1143], ["Si", 0.3333, 0.8333, 0.1143], ["Si", 0.1667, 1.0, 0.1143], ["Si", 0.3333, 0.3333, 0.1143], ["Si", 0.5, 0.6667, 0.1143], ["Si", 0.5, 0.1667, 0.1143], ["Si", 0.6667, 0.5, 0.1143], ["Si", 0.8333, 0.8333, 0.1143], ["Si", 0.6667, 1.0, 0.1143], ["Si", 0.8333, 0.3333, 0.1143], ["Si", 0.0, 0.6667, 0.1143], ["Si", 0.0, 0.1667, 0.1143], ["C", 0.1667, 0.6667, 0.1286], ["C", 0.3333, 0.0, 0.1286], ["C", 0.1667, 0.1667, 0.1286], ["C", 0.3333, 0.5, 0.1286], ["C", 0.5, 0.8333, 0.1286], ["C", 0.5, 0.3333, 0.1286], ["C", 0.6667, 0.6667, 0.1286], ["C", 0.8333, 0.0, 0.1286], ["C", 0.6667, 0.1667, 0.1286], ["C", 0.8333, 0.5, 0.1286], ["C", 0.0, 0.8333, 0.1286], ["C", 0.0, 0.3333, 0.1286], ["Si", 0.1667, 0.6667, 0.1714], ["Si", 0.3333, 0.0, 0.1714], ["Si", 0.1667, 0.1667, 0.1714], ["Si", 0.3333, 0.5, 0.1714], ["Si", 0.5, 0.8333, 0.1714], ["Si", 0.5, 0.3333, 0.1714], ["Si", 0.6667, 0.6667, 0.1714], ["Si", 0.8333, 0.0, 0.1714], ["Si", 0.6667, 0.1667, 0.1714], ["Si", 0.8333, 0.5, 0.1714], ["Si", 0.0, 0.8333, 0.1714], ["Si", 0.0, 0.3333, 0.1714], ["C", 1.0, 0.5, 0.1856], ["C", 0.1667, 0.8333, 0.1856], ["C", 0.0, 0.0, 0.1856], ["C", 0.1667, 0.3333, 0.1856], ["C", 0.3333, 0.6667, 0.1856], ["C", 0.3333, 0.1667, 0.1856], ["C", 0.5, 0.5, 0.1856], ["C", 0.6667, 0.8333, 0.1856], ["C", 0.5, 1.0, 0.1856], ["C", 0.6667, 0.3333, 0.1856], ["C", 0.8333, 0.6667, 0.1856], ["C", 0.8333, 0.1667, 0.1856], ["Si", 1.0, 0.5, 0.2286], ["Si", 0.1667, 0.8333, 0.2286], ["Si", 0.0, 0.0, 0.2286], ["Si", 0.1667, 0.3333, 0.2286], ["Si", 0.3333, 0.6667, 0.2286], ["Si", 0.3333, 0.1667, 0.2286], ["Si", 0.5, 0.5, 0.2286], ["Si", 0.6667, 0.8333, 0.2286], ["Si", 0.5, 1.0, 0.2286], ["Si", 0.6667, 0.3333, 0.2286], ["Si", 0.8333, 0.6667, 0.2286], ["Si", 0.8333, 0.1667, 0.2286], ["C", 0.1667, 0.6667, 0.2429], ["C", 0.3333, 0.0, 0.2429], ["C", 0.1667, 0.1667, 0.2429], ["C", 0.3333, 0.5, 0.2429], ["C", 0.5, 0.8333, 0.2429], ["C", 0.5, 0.3333, 0.2429], ["C", 0.6667, 0.6667, 0.2429], ["C", 0.8333, 0.0, 0.2429], ["C", 0.6667, 0.1667, 0.2429], ["C", 0.8333, 0.5, 0.2429], ["C", 0.0, 0.8333, 0.2429], ["C", 0.0, 0.3333, 0.2429], ["H", 0.1667, 0.6667, 0.2672], ["H", 0.3333, 0.0, 0.2672], ["H", 0.1667, 0.1667, 0.2672], ["H", 0.3333, 0.5, 0.2672], ["H", 0.5, 0.8333, 0.2672], ["H", 0.5, 0.3333, 0.2672], ["H", 0.6667, 0.6667, 0.2672], ["H", 0.8333, 0.0, 0.2672], ["H", 0.6667, 0.1667, 0.2672], ["H", 0.8333, 0.5, 0.2672], ["H", 0.0, 0.8333, 0.2672], ["H", 0.0, 0.3333, 0.2672], ["O", 0.9725, 0.1763, 0.908], ["O", 0.4981, 0.4944, 0.9602], ["O", 0.6446, 0.643, 0.8111], ["O", 0.7286, 0.3428, 0.7956], ["O", 0.404, 0.2998, 0.7709], ["O", 0.159, 0.5655, 0.8431], ["O", 0.3971, 0.7523, 0.9006], ["O", 0.1389, 0.0906, 0.7835], ["O", 0.0811, 0.9931, 0.7266], ["Zr", 0.003, 0.8676, 0.6892], ["O", 0.9964, 0.4938, 0.6582], ["O", 0.9166, 0.1429, 0.7175], ["O", 0.5711, 0.5898, 0.7272], ["O", 0.2918, 0.5301, 0.7123], ["Zr", 0.3248, 0.5908, 0.8712], ["Zr", 0.7189, 0.5127, 0.8216], ["Zr", 0.9623, 0.5138, 0.8692], ["O", 0.8154, 0.6511, 0.9598], ["O", 0.4001, 0.0075, 0.8994], ["O", 0.5178, 0.2954, 0.9082], ["O", 0.6166, 0.0091, 0.7864], ["O", 0.8635, 0.4115, 0.9095], ["O", 0.5797, 0.1289, 0.8495], ["O", 0.4752, 0.7478, 0.8435], ["O", 0.0204, 0.516, 0.9628], ["Zr", 0.0466, 0.1171, 0.872], ["O", 0.154, 0.3301, 0.6608], ["O", 0.9612, 0.9143, 0.8583], ["Zr", 0.6181, 0.8158, 0.8079], ["O", 0.6801, 0.0907, 0.9168], ["O", 0.7978, 0.8896, 0.7697], ["O", 0.7, 0.8527, 0.9054], ["O", 0.6345, 0.0888, 0.7198], ["O", 0.0453, 0.508, 0.7774], ["Ho", 0.3743, 0.4921, 0.7556], ["O", 0.9528, 0.6516, 0.8284], ["O", 0.2832, 0.4355, 0.8014], ["O", 0.3361, 0.6744, 0.9619], ["Zr", 0.0915, 0.3522, 0.7034], ["Zr", 0.8122, 0.0055, 0.9361], ["O", 0.7401, 0.9946, 0.8375], ["Zr", 0.4968, 0.9163, 0.7497], ["O", 0.4675, 0.7331, 0.7729], ["O", 0.6802, 0.3482, 0.659], ["O", 0.1658, 0.8428, 0.963], ["O", 0.5434, 0.8313, 0.7123], ["Ho", 0.5809, 0.9457, 0.8774], ["O", 0.3467, 0.9721, 0.7499], ["O", 0.9733, 0.0019, 0.9608], ["O", 0.905, 0.3353, 0.8419], ["Zr", 0.976, 0.0955, 0.759], ["O", 0.3832, 0.1868, 0.7046], ["O", 0.9877, 0.9982, 0.6583], ["O", 0.6521, 0.833, 0.6583], ["O", 0.6668, 0.3248, 0.9612], ["Zr", 0.7342, 0.1678, 0.8177], ["O", 0.9237, 0.2116, 0.788], ["Zr", 0.2961, 0.251, 0.8112], ["O", 0.8504, 0.1878, 0.9638], ["O", 0.8183, 0.1535, 0.6594], ["Zr", 0.9966, 0.3617, 0.9334], ["O", 0.3442, 0.6712, 0.6581], ["O", 0.9136, 0.6768, 0.717], ["O", 0.163, 0.3412, 0.9601], ["O", 0.7616, 0.5066, 0.8672], ["Zr", 0.858, 0.5072, 0.6874], ["Ho", 0.7227, 0.4924, 0.9241], ["O", 0.4817, 0.9794, 0.9652], ["Zr", 0.4737, 0.646, 0.6875], ["O", 0.6655, 0.8495, 0.9654], ["Ho", 0.5131, 0.6837, 0.9337], ["Zr", 0.0857, 0.8404, 0.8476], ["Zr", 0.5621, 0.1942, 0.6938], ["Zr", 0.5314, 0.1318, 0.935], ["O", 0.811, 0.8531, 0.7061], ["O", 0.2606, 0.0485, 0.8374], ["O", 0.0904, 0.7361, 0.8844], ["Zr", 0.7398, 0.9963, 0.6929], ["O", 0.1669, 0.2835, 0.7398], ["O", 0.9713, 0.4417, 0.717], ["O", 0.1261, 0.2526, 0.8386], ["O", 0.809, 0.5954, 0.7732], ["O", 0.5095, 0.0379, 0.6599], ["Ho", 0.2175, 0.7477, 0.9284], ["Zr", 0.0829, 0.4077, 0.8105], ["O", 0.8499, 0.6689, 0.6589], ["O", 0.5043, 0.5123, 0.6591], ["Zr", 0.2815, 0.1161, 0.7445], ["O", 0.1499, 0.8513, 0.6605], ["O", 0.4876, 0.3366, 0.8358], ["Zr", 0.7653, 0.7173, 0.743], ["O", 0.7059, 0.3777, 0.7189], ["O", 0.1346, 0.507, 0.9015], ["Ho", 0.32, 0.3058, 0.9305], ["O", 0.234, 0.1656, 0.8896], ["Zr", 0.8563, 0.4496, 0.7581], ["O", 0.3571, 0.1659, 0.9615], ["O", 0.407, 0.5002, 0.8987], ["Zr", 0.4293, 0.1716, 0.8686]]}, "structure_after_r2scan": {"lattice_angstrom": [[9.228, 5.328, 0.0], [-9.228, 5.328, 0.0], [0.0, 0.0, 44.061]], "sites_fractional": [["Si", 0.0011, 0.4989, 0.6217], ["Si", 0.1618, 0.8336, 0.6238], ["Si", 0.9942, 0.9972, 0.622], ["Si", 0.1646, 0.335, 0.6242], ["Si", 0.3334, 0.6682, 0.6224], ["Si", 0.3314, 0.1661, 0.6149], ["Si", 0.4989, 0.5022, 0.6227], ["Si", 0.6634, 0.8323, 0.6216], ["Si", 0.502, 0.0046, 0.6233], ["Si", 0.6706, 0.3345, 0.6216], ["Si", 0.8343, 0.6666, 0.6221], ["Si", 0.8304, 0.1643, 0.6231], ["C", 0.1664, 0.6691, 0.6087], ["C", 0.3316, 0.9987, 0.6085], ["C", 0.1642, 0.167, 0.6088], ["C", 0.3313, 0.499, 0.6082], ["C", 0.4987, 0.8365, 0.6079], ["C", 0.5006, 0.334, 0.6087], ["C", 0.6666, 0.6662, 0.608], ["C", 0.8308, 0.9994, 0.6077], ["C", 0.6669, 0.168, 0.6077], ["C", 0.8339, 0.5005, 0.6074], ["C", 0.9985, 0.8338, 0.6075], ["C", 0.9985, 0.3309, 0.6083], ["Si", 0.1664, 0.6671, 0.5655], ["Si", 0.3328, 0.9987, 0.5645], ["Si", 0.1656, 0.1668, 0.5645], ["Si", 0.3326, 0.5, 0.5654], ["Si", 0.5, 0.8343, 0.5652], ["Si", 0.5006, 0.3339, 0.5644], ["Si", 0.6668, 0.667, 0.5652], ["Si", 0.8324, 0.9995, 0.5651], ["Si", 0.6674, 0.1667, 0.5651], ["Si", 0.8337, 0.5, 0.5649], ["Si", 0.9991, 0.8327, 0.565], ["Si", 0.9997, 0.3329, 0.5654], ["C", 0.1667, 0.5, 0.5506], ["C", 0.3333, 0.8333, 0.5506], ["C", 0.1667, 1.0, 0.5506], ["C", 0.3333, 0.3333, 0.5506], ["C", 0.5, 0.6667, 0.5506], ["C", 0.5, 0.1667, 0.5506], ["C", 0.6667, 0.5, 0.5506], ["C", 0.8333, 0.8333, 0.5506], ["C", 0.6667, 1.0, 0.5506], ["C", 0.8333, 0.3333, 0.5506], ["C", 0.0, 0.6667, 0.5506], ["C", 0.0, 0.1667, 0.5506], ["Si", 0.1667, 0.5, 0.5077], ["Si", 0.3333, 0.8333, 0.5077], ["Si", 0.1667, 1.0, 0.5077], ["Si", 0.3333, 0.3333, 0.5077], ["Si", 0.5, 0.6667, 0.5077], ["Si", 0.5, 0.1667, 0.5077], ["Si", 0.6667, 0.5, 0.5077], ["Si", 0.8333, 0.8333, 0.5077], ["Si", 0.6667, 1.0, 0.5077], ["Si", 0.8333, 0.3333, 0.5077], ["Si", 0.0, 0.6667, 0.5077], ["Si", 0.0, 0.1667, 0.5077], ["C", 0.1667, 0.6667, 0.4934], ["C", 0.3333, 0.0, 0.4934], ["C", 0.1667, 0.1667, 0.4934], ["C", 0.3333, 0.5, 0.4934], ["C", 0.5, 0.8333, 0.4934], ["C", 0.5, 0.3333, 0.4934], ["C", 0.6667, 0.6667, 0.4934], ["C", 0.8333, 0.0, 0.4934], ["C", 0.6667, 0.1667, 0.4934], ["C", 0.8333, 0.5, 0.4934], ["C", 0.0, 0.8333, 0.4934], ["C", 0.0, 0.3333, 0.4934], ["Si", 0.1667, 0.6667, 0.4505], ["Si", 0.3333, 0.0, 0.4505], ["Si", 0.1667, 0.1667, 0.4505], ["Si", 0.3333, 0.5, 0.4505], ["Si", 0.5, 0.8333, 0.4505], ["Si", 0.5, 0.3333, 0.4505], ["Si", 0.6667, 0.6667, 0.4505], ["Si", 0.8333, 0.0, 0.4505], ["Si", 0.6667, 0.1667, 0.4505], ["Si", 0.8333, 0.5, 0.4505], ["Si", 0.0, 0.8333, 0.4505], ["Si", 0.0, 0.3333, 0.4505], ["C", 1.0, 0.5, 0.4364], ["C", 0.1667, 0.8333, 0.4364], ["C", 0.0, 0.0, 0.4364], ["C", 0.1667, 0.3333, 0.4364], ["C", 0.3333, 0.6667, 0.4364], ["C", 0.3333, 0.1667, 0.4364], ["C", 0.5, 0.5, 0.4364], ["C", 0.6667, 0.8333, 0.4364], ["C", 0.5, 1.0, 0.4364], ["C", 0.6667, 0.3333, 0.4364], ["C", 0.8333, 0.6667, 0.4364], ["C", 0.8333, 0.1667, 0.4364], ["Si", 1.0, 0.5, 0.3934], ["Si", 0.1667, 0.8333, 0.3934], ["Si", 0.0, 0.0, 0.3934], ["Si", 0.1667, 0.3333, 0.3934], ["Si", 0.3333, 0.6667, 0.3934], ["Si", 0.3333, 0.1667, 0.3934], ["Si", 0.5, 0.5, 0.3934], ["Si", 0.6667, 0.8333, 0.3934], ["Si", 0.5, 1.0, 0.3934], ["Si", 0.6667, 0.3333, 0.3934], ["Si", 0.8333, 0.6667, 0.3934], ["Si", 0.8333, 0.1667, 0.3934], ["C", 0.1667, 0.6667, 0.3791], ["C", 0.3333, 0.0, 0.3791], ["C", 0.1667, 0.1667, 0.3791], ["C", 0.3333, 0.5, 0.3791], ["C", 0.5, 0.8333, 0.3791], ["C", 0.5, 0.3333, 0.3791], ["C", 0.6667, 0.6667, 0.3791], ["C", 0.8333, 0.0, 0.3791], ["C", 0.6667, 0.1667, 0.3791], ["C", 0.8333, 0.5, 0.3791], ["C", 0.0, 0.8333, 0.3791], ["C", 0.0, 0.3333, 0.3791], ["H", 0.1667, 0.6667, 0.3548], ["H", 0.3333, 0.0, 0.3548], ["H", 0.1667, 0.1667, 0.3548], ["H", 0.3333, 0.5, 0.3548], ["H", 0.5, 0.8333, 0.3548], ["H", 0.5, 0.3333, 0.3548], ["H", 0.6667, 0.6667, 0.3548], ["H", 0.8333, 0.0, 0.3548], ["H", 0.6667, 0.1667, 0.3548], ["H", 0.8333, 0.5, 0.3548], ["H", 0.0, 0.8333, 0.3548], ["H", 0.0, 0.3333, 0.3548], ["Si", 0.0056, 0.504, 0.0002], ["Si", 0.1663, 0.8346, 0.9994], ["Si", 0.9966, 0.9973, 0.998], ["Si", 0.1672, 0.3329, 0.9986], ["Si", 0.3336, 0.6664, 0.0003], ["Si", 0.3377, 0.163, 0.9991], ["Si", 0.5008, 0.4974, 0.9989], ["Si", 0.6667, 0.8343, 0.0028], ["Si", 0.4966, 0.9934, 0.0025], ["Si", 0.6687, 0.3313, 0.9992], ["Si", 0.8315, 0.6637, 0.9969], ["Si", 0.836, 0.1684, 0.0017], ["C", 0.1688, 0.6687, 0.0145], ["C", 0.3324, 0.9984, 0.0151], ["C", 0.168, 0.165, 0.0119], ["C", 0.3339, 0.4982, 0.0133], ["C", 0.4988, 0.8297, 0.0159], ["C", 0.5024, 0.3327, 0.0135], ["C", 0.6666, 0.6648, 0.0134], ["C", 0.8347, 0.0013, 0.0151], ["C", 0.6665, 0.1649, 0.0143], ["C", 0.8351, 0.4993, 0.0129], ["C", 0.9971, 0.8314, 0.0127], ["C", 0.0032, 0.3355, 0.0142], ["Si", 0.167, 0.6672, 0.0571], ["Si", 0.3325, 0.9997, 0.0573], ["Si", 0.1669, 0.1661, 0.0561], ["Si", 0.3333, 0.4994, 0.0566], ["Si", 0.4992, 0.8322, 0.0579], ["Si", 0.5005, 0.3333, 0.0567], ["Si", 0.6667, 0.6657, 0.0567], ["Si", 0.834, 0.0003, 0.0575], ["Si", 0.6666, 0.1666, 0.0572], ["Si", 0.8336, 0.5001, 0.0564], ["Si", 0.9989, 0.8327, 0.0561], ["Si", 0.001, 0.334, 0.0571], ["C", 0.1667, 0.5, 0.0713], ["C", 0.3333, 0.8333, 0.0713], ["C", 0.1667, 1.0, 0.0713], ["C", 0.3333, 0.3333, 0.0713], ["C", 0.5, 0.6667, 0.0713], ["C", 0.5, 0.1667, 0.0713], ["C", 0.6667, 0.5, 0.0713], ["C", 0.8333, 0.8333, 0.0713], ["C", 0.6667, 1.0, 0.0713], ["C", 0.8333, 0.3333, 0.0713], ["C", 0.0, 0.6667, 0.0713], ["C", 0.0, 0.1667, 0.0713], ["Si", 0.1667, 0.5, 0.1143], ["Si", 0.3333, 0.8333, 0.1143], ["Si", 0.1667, 1.0, 0.1143], ["Si", 0.3333, 0.3333, 0.1143], ["Si", 0.5, 0.6667, 0.1143], ["Si", 0.5, 0.1667, 0.1143], ["Si", 0.6667, 0.5, 0.1143], ["Si", 0.8333, 0.8333, 0.1143], ["Si", 0.6667, 1.0, 0.1143], ["Si", 0.8333, 0.3333, 0.1143], ["Si", 0.0, 0.6667, 0.1143], ["Si", 0.0, 0.1667, 0.1143], ["C", 0.1667, 0.6667, 0.1286], ["C", 0.3333, 0.0, 0.1286], ["C", 0.1667, 0.1667, 0.1286], ["C", 0.3333, 0.5, 0.1286], ["C", 0.5, 0.8333, 0.1286], ["C", 0.5, 0.3333, 0.1286], ["C", 0.6667, 0.6667, 0.1286], ["C", 0.8333, 0.0, 0.1286], ["C", 0.6667, 0.1667, 0.1286], ["C", 0.8333, 0.5, 0.1286], ["C", 0.0, 0.8333, 0.1286], ["C", 0.0, 0.3333, 0.1286], ["Si", 0.1667, 0.6667, 0.1714], ["Si", 0.3333, 0.0, 0.1714], ["Si", 0.1667, 0.1667, 0.1714], ["Si", 0.3333, 0.5, 0.1714], ["Si", 0.5, 0.8333, 0.1714], ["Si", 0.5, 0.3333, 0.1714], ["Si", 0.6667, 0.6667, 0.1714], ["Si", 0.8333, 0.0, 0.1714], ["Si", 0.6667, 0.1667, 0.1714], ["Si", 0.8333, 0.5, 0.1714], ["Si", 0.0, 0.8333, 0.1714], ["Si", 0.0, 0.3333, 0.1714], ["C", 1.0, 0.5, 0.1856], ["C", 0.1667, 0.8333, 0.1856], ["C", 0.0, 0.0, 0.1856], ["C", 0.1667, 0.3333, 0.1856], ["C", 0.3333, 0.6667, 0.1856], ["C", 0.3333, 0.1667, 0.1856], ["C", 0.5, 0.5, 0.1856], ["C", 0.6667, 0.8333, 0.1856], ["C", 0.5, 1.0, 0.1856], ["C", 0.6667, 0.3333, 0.1856], ["C", 0.8333, 0.6667, 0.1856], ["C", 0.8333, 0.1667, 0.1856], ["Si", 1.0, 0.5, 0.2286], ["Si", 0.1667, 0.8333, 0.2286], ["Si", 0.0, 0.0, 0.2286], ["Si", 0.1667, 0.3333, 0.2286], ["Si", 0.3333, 0.6667, 0.2286], ["Si", 0.3333, 0.1667, 0.2286], ["Si", 0.5, 0.5, 0.2286], ["Si", 0.6667, 0.8333, 0.2286], ["Si", 0.5, 1.0, 0.2286], ["Si", 0.6667, 0.3333, 0.2286], ["Si", 0.8333, 0.6667, 0.2286], ["Si", 0.8333, 0.1667, 0.2286], ["C", 0.1667, 0.6667, 0.2429], ["C", 0.3333, 0.0, 0.2429], ["C", 0.1667, 0.1667, 0.2429], ["C", 0.3333, 0.5, 0.2429], ["C", 0.5, 0.8333, 0.2429], ["C", 0.5, 0.3333, 0.2429], ["C", 0.6667, 0.6667, 0.2429], ["C", 0.8333, 0.0, 0.2429], ["C", 0.6667, 0.1667, 0.2429], ["C", 0.8333, 0.5, 0.2429], ["C", 0.0, 0.8333, 0.2429], ["C", 0.0, 0.3333, 0.2429], ["H", 0.1667, 0.6667, 0.2672], ["H", 0.3333, 0.0, 0.2672], ["H", 0.1667, 0.1667, 0.2672], ["H", 0.3333, 0.5, 0.2672], ["H", 0.5, 0.8333, 0.2672], ["H", 0.5, 0.3333, 0.2672], ["H", 0.6667, 0.6667, 0.2672], ["H", 0.8333, 0.0, 0.2672], ["H", 0.6667, 0.1667, 0.2672], ["H", 0.8333, 0.5, 0.2672], ["H", 0.0, 0.8333, 0.2672], ["H", 0.0, 0.3333, 0.2672], ["O", 0.9751, 0.1653, 0.9083], ["O", 0.496, 0.4913, 0.9608], ["O", 0.6515, 0.6382, 0.8144], ["O", 0.7323, 0.3311, 0.7958], ["O", 0.4044, 0.2869, 0.7705], ["O", 0.1595, 0.5509, 0.8436], ["O", 0.3907, 0.7448, 0.902], ["O", 0.1406, 0.0774, 0.7835], ["O", 0.0828, 0.9814, 0.7267], ["Zr", 0.0044, 0.8608, 0.6886], ["O", 0.9986, 0.4917, 0.6585], ["O", 0.9176, 0.1335, 0.7178], ["O", 0.5717, 0.5791, 0.7275], ["O", 0.2927, 0.5204, 0.7128], ["Zr", 0.3258, 0.5843, 0.8721], ["Zr", 0.7172, 0.4991, 0.8222], ["Zr", 0.9616, 0.5008, 0.8691], ["O", 0.8142, 0.6442, 0.9601], ["O", 0.4103, 0.0081, 0.8983], ["O", 0.5197, 0.2925, 0.9089], ["O", 0.6164, 0.9956, 0.7869], ["O", 0.8675, 0.4102, 0.9109], ["O", 0.5827, 0.1219, 0.8494], ["O", 0.4745, 0.7419, 0.8444], ["O", 0.0257, 0.5109, 0.9625], ["Zr", 0.053, 0.1074, 0.8726], ["O", 0.1555, 0.3253, 0.661], ["O", 0.9674, 0.8993, 0.8633], ["Zr", 0.6178, 0.8042, 0.8091], ["O", 0.6822, 0.0848, 0.9172], ["O", 0.8012, 0.8777, 0.7704], ["O", 0.6927, 0.8424, 0.9058], ["O", 0.633, 0.077, 0.7202], ["O", 0.0435, 0.4934, 0.7781], ["Ho", 0.3748, 0.4783, 0.7552], ["O", 0.9537, 0.6388, 0.8304], ["O", 0.286, 0.4245, 0.8011], ["O", 0.3374, 0.6696, 0.9628], ["Zr", 0.0917, 0.3434, 0.7036], ["Zr", 0.8107, 0.9952, 0.9359], ["O", 0.7391, 0.9829, 0.8388], ["Zr", 0.4964, 0.9021, 0.7505], ["O", 0.4696, 0.7188, 0.7734], ["O", 0.6795, 0.3431, 0.6593], ["O", 0.1687, 0.836, 0.9629], ["O", 0.549, 0.8209, 0.7132], ["Ho", 0.5774, 0.9382, 0.8781], ["O", 0.3438, 0.9551, 0.7527], ["O", 0.9723, 0.9957, 0.9613], ["O", 0.9072, 0.3217, 0.8425], ["Zr", 0.9781, 0.0835, 0.759], ["O", 0.3855, 0.1724, 0.7053], ["O", 0.9859, 0.9943, 0.6589], ["O", 0.6519, 0.8263, 0.6586], ["O", 0.668, 0.3206, 0.9614], ["Zr", 0.7365, 0.155, 0.818], ["O", 0.9262, 0.1965, 0.7887], ["Zr", 0.2969, 0.2395, 0.8109], ["O", 0.8501, 0.1792, 0.9641], ["O", 0.8154, 0.149, 0.6601], ["Zr", 0.9934, 0.3472, 0.9336], ["O", 0.3435, 0.6673, 0.6588], ["O", 0.9166, 0.6694, 0.717], ["O", 0.164, 0.3358, 0.9604], ["O", 0.7579, 0.4876, 0.8675], ["Zr", 0.8586, 0.5004, 0.6873], ["Ho", 0.7232, 0.4857, 0.9244], ["O", 0.4872, 0.979, 0.9658], ["Zr", 0.4724, 0.6381, 0.6874], ["O", 0.6642, 0.8437, 0.9656], ["Ho", 0.51, 0.6782, 0.9344], ["Zr", 0.0899, 0.8289, 0.849], ["Zr", 0.565, 0.1842, 0.6936], ["Zr", 0.5308, 0.1256, 0.9351], ["O", 0.8133, 0.8456, 0.7067], ["O", 0.2605, 0.0429, 0.839], ["O", 0.0933, 0.7213, 0.8852], ["Zr", 0.7423, 0.9877, 0.6929], ["O", 0.1666, 0.275, 0.7403], ["O", 0.9722, 0.4324, 0.7171], ["O", 0.1273, 0.2388, 0.8381], ["O", 0.806, 0.5832, 0.7737], ["O", 0.5061, 0.0293, 0.6599], ["Ho", 0.1996, 0.7146, 0.9306], ["Zr", 0.0855, 0.3943, 0.8108], ["O", 0.85, 0.6646, 0.6594], ["O", 0.5033, 0.5054, 0.6593], ["Zr", 0.283, 0.1003, 0.7449], ["O", 0.1522, 0.8482, 0.6605], ["O", 0.4902, 0.3291, 0.8349], ["Zr", 0.7664, 0.7071, 0.7429], ["O", 0.7087, 0.3685, 0.719], ["O", 0.1346, 0.4911, 0.9022], ["Ho", 0.3231, 0.3031, 0.9313], ["O", 0.2408, 0.165, 0.8908], ["Zr", 0.8567, 0.4391, 0.7583], ["O", 0.3582, 0.1634, 0.9619], ["O", 0.4101, 0.4966, 0.8998], ["Zr", 0.4355, 0.1698, 0.8689]]}, "definitions": "The barrier for holes is the channel's valence edge less the insulator's, and that for electrons is the insulator's conduction edge less the channel's. By our own rule, the glass's valence edge passes over one filled level for every 20 anions, which in oxides usually puts it 0.2 to 0.7 eV under the highest, and with nitrogen can put it further. Its conduction edge passes over up to as many empty levels that are spread over fewer than ten atoms.", "run_times": ["r²SCAN and HSE06 on the channel's crystal in our DFT code (8 atoms): 8 s on 16 vCPUs (Intel Xeon).", "melt, quench and vibrations of the glass with PET-MAD, 6 runs (87 atoms): 1,401 to 1,498 s each on 4 vCPUs (AMD EPYC).", "r²SCAN relaxation of the glass in our DFT code, 6 runs (87 atoms): 111 to 267 s each on 16 vCPUs (AMD EPYC, Intel Xeon).", "levels of the glass in our DFT code, once with HSE06 and twice with dielectric-dependent PBE0, 6 runs (87 atoms): 180 to 390 s each on 16 vCPUs (AMD EPYC, Intel Xeon).", "melt and quench of the insulator on the channel with PET-MAD, 10 runs (267 atoms): 757 to 2,320 s each on 16 vCPUs (AMD EPYC, Intel Xeon).", "r²SCAN relaxation of the stack in our DFT code, 10 runs (363 atoms): 226 to 630 s each on 16 vCPUs (AMD EPYC, Intel Xeon)."]}